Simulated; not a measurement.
{"material": "amorphous SiO₂/largely crystalline HfO₂ with an oxide layer of Po, at 3.6×10¹⁴ cations/cm²", "family": "thinner and thicker dipole layers between amorphous silica and largely crystalline hafnia", "design": {"dopant": "Po", "codopant": null, "share": 50, "cations": 4}, "added_cations_1e14_per_cm2": {"Po": 3.63}, "method": "Learned potentials made this structure. NEP89 quenched the two films, and PET-MAD relaxed them, and then, with every mass set to 25 u, melted the middle of the stack at 5000 K, held it at 3200 K for 4.5 ps, cooled it to 1400 K in 9 ps and then to 100 K, and relaxed it. r²SCAN at 500 eV (PAW, Γ point, dipole correction) then relaxed it for up to 12 steps, towards 0.12 eV/Å. Atoms tagged 0 stayed where the potentials put them, and those tagged 2 moved as one body. The undoped stacks' and crystalline oxides' values were calculated beforehand in the DFT code, with the same PAW files. A threshold shift is the vacuum step of a blank, which is the same stack with a layer of HfO₂, less this stack's. The blank's layer has as many cations as this one. What HSE06 adds to the blank is taken from a blank with eight. No cell was tested for whether bonds still join the silica to the hafnia.", "check_against_measurements": "At this dose the method failed its check. With La, Al and Y, mean shifts from the blank were 0.165 V off, where predicting no shift gives 0.166, though the three came out in the measured order. From the stack with no layer, which wasn't the check's zero, they were 0.05 V off. The measured values were interpolated or scaled from other doses, and the other elements and quantities are unchecked at this one. No measured shift was compared for Po.", "limits": "There is no silicon channel, gate metal or fixed charge, and the layer was put at the interface by hand. The potentials have no explicit long-range electrostatics. PET-MAD's energies favour large dipoles more than r²SCAN's do, so it probably exaggerates differences between layers. The slab's free faces can set its gap. The melt's height is fixed by an assumed volume for each oxide, which the added thickness mostly repeats.", "note": "This is one small glass. Its step scatters from glass to glass by 0.6 to 1.2 V, depending on the layer, so only the mean of many is a prediction. A state's shares are as the DFT code divides it among the atoms, and another division would give other shares.", "zero_of_the_shifts": "The blank only adds HfO₂ to HfO₂, which should shift nothing, yet its vacuum step lies 0.21 ± 0.05 V from that of the stack with no layer, for an unknown cause. So the zero of these shifts is unsure by about that much, and those from the blank were mostly more negative than the measured ones.", "threshold_shift_of_all_cells_V": {"mean": -0.795, "standard_error": 0.072, "cells": 125, "mean_from_the_stack_with_no_layer": -0.567}, "r2SCAN": {"vacuum_step_hafnia_less_silica_eV": -0.257, "slab_gap_eV": 3.072, "highest_filled_state_shares": {"Si": 0.0, "O": 0.95, "Hf": 0.05, "Po": 0.0}, "lowest_empty_state_shares": {"Si": 0.02, "O": 0.46, "Hf": 0.04, "Po": 0.48}, "threshold_shift_V": -0.904, "largest_force_left_eV_per_angstrom": 0.296, "dopants": {"Po": {"effective_coordination_number": 3.3, "oxygen_bond_angstrom": 2.032, "share_of_its_oxygens_on_Si": 0.46, "share_of_its_oxygens_on_Hf": 0.46}}, "Si_O_Si_bridges": 39, "oxygens_on_one_Si": 18, "O_O_bonds": 0}, "structure_from_the_learned_potentials": {"cell_angstrom": [10.5, 10.5, 28.0], "elements": "Si Si O O Si O O Si O Si Si Si O O O O Si Si O O O O Si O O O O O Si O Si O O O O O Si O Si O Si O O O O O O O O O Si O Si Si Si Si O Si O O O O O Si Si O O O O O O Si O Hf O Hf O O O O O O O O O Hf O Hf Hf O O O O O O Hf Hf O Hf Hf O O O O O O Hf Hf O Hf Hf Hf O O Hf O Hf O O Hf O Hf O O Hf Hf O Hf O O O O O O Hf O O O O Hf O Hf O O Po O O Po Po O Po O O O O O", "tags": "011000010001101000101101010110100101011010111000000101110001111011010101222121111121211212211212111121122221112122212222222212112221112211221111111111111111", "positions_angstrom": [[4.136, 7.156, 6.319], [6.312, 0.216, 16.74], [7.835, 2.158, 10.874], [8.192, 3.64, 8.638], [0.783, 10.255, 5.971], [3.46, 0.611, 9.003], [5.888, 6.121, 8.538], [3.989, 6.439, 11.601], [10.328, 5.417, 7.916], [1.398, 2.364, 6.465], [1.23, 7.497, 5.89], [6.986, 1.016, 13.639], [5.351, 1.5, 17.017], [1.045, 3.868, 6.041], [2.194, 3.29, 9.573], [9.166, 0.664, 8.836], [3.33, 0.616, 7.396], [4.938, 7.411, 8.935], [7.271, 10.37, 12.499], [4.761, 0.127, 6.857], [5.054, 4.482, 14.917], [9.802, 2.14, 17.043], [5.347, 4.935, 7.516], [3.659, 0.543, 11.613], [4.253, 4.158, 8.425], [8.358, 1.879, 13.704], [7.31, 9.97, 7.072], [1.388, 6.688, 9.849], [9.236, 7.838, 10.998], [4.71, 5.647, 6.2], [8.644, 3.395, 10.165], [0.608, 2.029, 7.846], [0.932, 1.259, 5.336], [1.263, 1.012, 10.322], [3.703, 7.352, 7.878], [3.586, 5.118, 10.815], [5.804, 9.42, 7.141], [4.587, 2.784, 10.767], [0.808, 7.829, 17.951], [8.168, 1.87, 6.691], [0.907, 2.33, 9.442], [9.794, 10.191, 6.568], [9.26, 5.032, 14.021], [9.771, 8.216, 14.649], [2.673, 7.221, 12.115], [0.265, 6.257, 5.447], [1.03, 7.616, 7.52], [5.348, 8.243, 6.072], [2.071, 10.156, 6.99], [5.714, 8.797, 8.644], [7.937, 3.423, 7.064], [10.22, 3.098, 10.177], [8.584, 0.428, 7.315], [2.652, 0.182, 10.364], [3.669, 3.814, 9.885], [1.62, 7.777, 11.038], [6.418, 3.913, 6.887], [10.377, 4.962, 6.354], [2.784, 7.264, 5.462], [4.707, 7.417, 10.522], [0.174, 7.839, 11.777], [8.363, 4.679, 11.093], [7.372, 3.199, 15.601], [0.256, 6.779, 8.685], [4.288, 1.984, 12.168], [8.111, 7.189, 11.964], [2.973, 2.084, 6.766], [9.42, 7.308, 9.466], [0.846, 8.879, 5.12], [10.215, 7.617, 19.192], [8.918, 4.305, 6.109], [4.307, 5.851, 14.444], [3.587, 0.38, 22.816], [10.206, 7.378, 21.352], [6.073, 2.129, 21.052], [0.598, 4.102, 17.543], [6.07, 5.628, 21.059], [5.542, 5.619, 17.403], [3.224, 2.697, 13.117], [4.578, 7.212, 15.288], [0.119, 9.311, 17.504], [9.778, 0.43, 19.253], [0.821, 9.126, 21.06], [0.452, 6.716, 16.854], [0.819, 5.629, 21.066], [8.911, 9.203, 18.66], [1.675, 2.325, 18.005], [2.294, 2.129, 22.444], [1.037, 0.663, 16.863], [8.835, 3.877, 22.821], [8.796, 2.134, 20.857], [5.458, 9.288, 17.052], [7.63, 0.163, 17.73], [3.549, 2.136, 20.86], [4.814, 0.411, 19.304], [10.206, 3.878, 21.349], [3.651, 1.993, 18.47], [1.534, 9.918, 13.125], [8.699, 2.218, 18.757], [5.898, 3.611, 16.794], [6.071, 9.127, 21.057], [9.377, 4.712, 16.533], [7.281, 6.6, 15.043], [3.547, 9.126, 20.864], [3.584, 3.878, 22.819], [8.793, 5.627, 20.864], [2.292, 5.627, 22.449], [3.902, 9.2, 18.734], [2.701, 0.128, 17.993], [2.901, 3.436, 14.973], [2.292, 9.127, 22.447], [9.279, 3.009, 15.209], [8.835, 0.381, 22.811], [8.834, 7.378, 22.822], [7.542, 9.127, 22.445], [7.105, 3.185, 18.332], [10.21, 0.379, 21.344], [6.394, 3.877, 22.87], [3.544, 5.627, 20.862], [7.543, 2.129, 22.441], [3.584, 7.377, 22.817], [4.959, 0.379, 21.346], [6.396, 0.38, 22.87], [1.144, 3.877, 22.876], [3.885, 5.6, 18.754], [7.541, 5.627, 22.447], [1.875, 9.312, 15.852], [9.241, 6.595, 15.765], [1.146, 0.379, 22.87], [1.144, 7.38, 22.88], [6.393, 7.379, 22.873], [4.901, 6.181, 12.901], [3.783, 3.333, 16.819], [2.773, 5.374, 14.424], [4.956, 3.878, 21.345], [8.796, 9.124, 20.862], [4.579, 3.785, 19.219], [2.347, 7.896, 18.408], [0.822, 2.13, 21.057], [4.956, 7.376, 21.346], [2.22, 9.128, 10.38], [6.166, 7.299, 16.542], [4.84, 7.413, 19.182], [2.114, 5.138, 18.22], [7.57, 0.216, 10.373], [2.539, 1.27, 15.399], [6.675, 0.26, 15.105], [10.012, 9.924, 13.637], [3.048, 10.014, 14.487], [9.056, 9.445, 10.898], [7.613, 5.406, 12.91], [10.002, 3.727, 19.196], [5.625, 1.755, 13.076], [8.101, 7.765, 17.242], [0.964, 3.498, 15.519], [10.324, 0.755, 15.13]]}, "structure_after_r2SCAN": {"cell_angstrom": [10.5, 10.5, 28.0], "elements": "Si Si O O Si O O Si O Si Si Si O O O O Si Si O O O O Si O O O O O Si O Si O O O O O Si O Si O Si O O O O O O O O O Si O Si Si Si Si O Si O O O O O Si Si O O O O O O Si O Hf O Hf O O O O O O O O O Hf O Hf Hf O O O O O O Hf Hf O Hf Hf O O O O O O Hf Hf O Hf Hf Hf O O Hf O Hf O O Hf O Hf O O Hf Hf O Hf O O O O O O Hf O O O O Hf O Hf O O Po O O Po Po O Po O O O O O", "tags": "011000010001101000101101010110100101011010111000000101110001111011010101222121111121211212211212111121122221112122212222222212112221112211221111111111111111", "positions_angstrom": [[4.136, 7.156, 6.319], [6.333, 0.351, 16.552], [7.777, 2.11, 10.798], [8.192, 3.64, 8.638], [0.783, 10.255, 5.971], [3.46, 0.611, 9.003], [5.888, 6.121, 8.538], [3.956, 6.496, 11.567], [10.328, 5.417, 7.916], [1.398, 2.364, 6.465], [1.23, 7.497, 5.89], [7.033, 1.075, 13.488], [5.383, 1.654, 16.738], [1.045, 3.868, 6.041], [2.16, 3.344, 9.572], [9.166, 0.664, 8.836], [3.33, 0.616, 7.396], [4.938, 7.411, 8.935], [7.203, 10.399, 12.357], [4.761, 0.127, 6.857], [5.065, 4.611, 14.672], [9.793, 2.299, 16.748], [5.347, 4.935, 7.516], [3.699, 0.545, 11.576], [4.253, 4.158, 8.425], [8.456, 1.853, 13.543], [7.31, 9.97, 7.072], [1.379, 6.685, 9.847], [9.19, 7.857, 10.958], [4.71, 5.647, 6.2], [8.596, 3.384, 10.178], [0.608, 2.029, 7.846], [0.932, 1.259, 5.336], [1.274, 1.048, 10.336], [3.703, 7.352, 7.878], [3.625, 5.132, 10.82], [5.804, 9.42, 7.141], [4.599, 2.781, 10.673], [0.85, 7.907, 17.691], [8.168, 1.87, 6.691], [0.886, 2.357, 9.451], [9.794, 10.191, 6.568], [9.268, 5.214, 13.811], [9.778, 8.347, 14.483], [2.629, 7.242, 12.083], [0.265, 6.257, 5.447], [1.03, 7.616, 7.52], [5.348, 8.243, 6.072], [2.071, 10.156, 6.99], [5.714, 8.797, 8.644], [7.937, 3.423, 7.064], [10.181, 3.09, 10.196], [8.584, 0.428, 7.315], [2.648, 0.191, 10.363], [3.652, 3.836, 9.875], [1.58, 7.802, 11.018], [6.418, 3.913, 6.887], [10.377, 4.962, 6.354], [2.784, 7.264, 5.462], [4.656, 7.48, 10.493], [0.13, 7.879, 11.737], [8.231, 4.617, 11.121], [7.368, 3.469, 15.159], [0.256, 6.779, 8.685], [4.318, 2.007, 12.082], [8.028, 7.208, 11.858], [2.973, 2.084, 6.766], [9.413, 7.314, 9.432], [0.846, 8.879, 5.12], [10.248, 7.726, 18.917], [8.918, 4.305, 6.109], [4.291, 5.995, 14.34], [3.679, 0.536, 22.501], [10.299, 7.534, 21.037], [6.165, 2.285, 20.737], [0.619, 4.328, 17.271], [6.162, 5.784, 20.744], [5.615, 5.69, 17.155], [3.224, 2.747, 12.967], [4.544, 7.332, 15.219], [0.131, 9.35, 17.2], [9.952, 0.584, 18.861], [0.913, 9.282, 20.745], [0.485, 6.75, 16.628], [0.911, 5.785, 20.75], [8.967, 9.336, 18.396], [1.686, 2.544, 17.708], [2.386, 2.285, 22.129], [0.99, 0.797, 16.789], [8.927, 4.033, 22.506], [8.888, 2.29, 20.542], [5.431, 9.46, 16.792], [7.64, 0.285, 17.545], [3.641, 2.292, 20.545], [4.864, 0.554, 18.982], [10.298, 4.034, 21.034], [3.659, 2.165, 18.248], [1.623, 9.909, 13.071], [8.754, 2.376, 18.477], [5.938, 3.732, 16.49], [6.163, 9.283, 20.742], [9.332, 4.848, 16.318], [7.247, 6.727, 14.874], [3.639, 9.282, 20.548], [3.677, 4.034, 22.504], [8.885, 5.783, 20.549], [2.385, 5.783, 22.134], [3.881, 9.356, 18.444], [2.589, 0.32, 17.993], [2.875, 3.536, 14.786], [2.384, 9.283, 22.132], [9.309, 3.196, 14.951], [8.927, 0.537, 22.496], [8.926, 7.534, 22.507], [7.634, 9.283, 22.13], [7.188, 3.323, 17.978], [10.302, 0.535, 21.029], [6.486, 4.033, 22.555], [3.636, 5.783, 20.547], [7.636, 2.285, 22.126], [3.676, 7.533, 22.502], [5.051, 0.535, 21.031], [6.488, 0.536, 22.555], [1.236, 4.033, 22.561], [3.942, 5.742, 18.469], [7.634, 5.783, 22.132], [2.123, 9.377, 15.863], [9.226, 6.721, 15.561], [1.238, 0.535, 22.555], [1.236, 7.536, 22.565], [6.486, 7.535, 22.558], [4.926, 6.371, 12.83], [3.815, 3.496, 16.573], [2.765, 5.51, 14.266], [5.048, 4.034, 21.03], [8.888, 9.28, 20.547], [4.648, 3.926, 18.924], [2.369, 7.974, 18.206], [0.914, 2.286, 20.742], [5.048, 7.532, 21.031], [2.185, 9.147, 10.352], [6.163, 7.443, 16.439], [4.944, 7.585, 18.794], [2.177, 5.273, 17.966], [7.537, 0.195, 10.294], [2.585, 1.387, 15.301], [6.749, 0.34, 14.944], [10.111, 10.019, 13.49], [3.141, 10.125, 14.435], [9.018, 9.46, 10.82], [7.508, 5.491, 12.899], [10.045, 3.889, 18.899], [5.658, 1.838, 12.986], [8.113, 7.897, 17.038], [0.936, 3.676, 15.232], [10.44, 0.762, 14.981]]}, "run_times": ["melt and quench of 2 cells with the learned potential PET-MAD, 64 runs (156 atoms): 1,996 to 5,693 s each on 4 vCPUs (AMD EPYC, Intel Xeon).", "r²SCAN relaxation, 128 runs (156 atoms): 351 to 2,498 s each on 16 vCPUs (AMD EPYC, Intel Xeon).", "HSE06 single point, 4 runs (156 atoms): 860 to 1,402 s each on 16 vCPUs (AMD EPYC, Intel Xeon)."]}